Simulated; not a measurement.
{"formula": "Sr2Fe(CN)2", "space_group": "Ibam", "property": "band gap", "method": {"name": "HSE06, without phonons or spin–orbit coupling, but for the values that name the coupling", "program": "dft", "known_error": "In our tests on eight compounds of Cr, Fe, Co or Ni without moments, HSE06's gap was always wider than the measured one, by 0.5 to 2.3 eV, about as much as it lay above plain r²SCAN's."}, "notes": ["If this gap lies between the filled and the empty d levels of Fe, HSE06 may overstate it, since in pyrite it sets such levels over 1 eV farther apart than GW does (Zhang and Jiang, 2021, Front. Chem. 9, 747972).", "HSE06's band edges were sought on its k-mesh, at points where the ground state's bands lie at or near their edges, and where its own levels pointed to a narrower gap. So a place that symmetry doesn't fix is usually taken from those bands, and is only rough.", "Coordinates of k are in the reciprocal axes of the conventional cell.", "The remaining notes are on the crystal's structure and ground state.", "r²SCAN puts the magnetic metals Cr, Fe and Co too low in energy beside many of their compounds, so this crystal's energy above the hull may be too high."], "values": {"band_gap_eV": 1.46, "gap_type": "indirect", "valence_top_at": "near k = (0, 0, 0.51)", "conduction_bottom_at": "zone-boundary point k = (0.5, 0.5, 0)", "least_direct_gap_eV": 1.61, "least_direct_gap_at": "near k = (0, 0, 0.51)", "band_gap_with_spin_orbit_eV": 1.46}, "structure": {"cell": {"a": 7.563, "b": 10.379, "c": 5.093}, "sites": [["Sr", "8j", 0.1563, 0.35, 0], ["Fe", "4a", 0, 0, 0.25], ["C", "8j", 0.1577, 0.0717, 0], ["N", "8j", 0.1831, 0.6203, 0]], "relaxed_in": "r²SCAN", "starting_structure": "a calculated one, made by putting other elements into a structure from the Materials Project or the Crystallography Open Database and relaxing it with the learned potential PET-OMat"}, "ground_state": {"method": "r²SCAN", "program": "dft", "energy_above_hull_meV_per_atom": 8, "band_gap_eV": 0.91, "magnetic_order": "none"}, "notes_on_the_results": {"notes": ["Spin–orbit coupling doesn't change the gap in r²SCAN on this structure, and so is taken not to change HSE06's."]}, "run_times": {"this_property": ["HSE06 single point with band energies (14 atoms, 108 k-points, bands at 7 k-points): 33 s on 16 vCPUs (AMD EPYC).", "r²SCAN+SOC single point with band energies (14 atoms, 96 k-points, with a search for the band edges over many further k-points): 11 s on 16 vCPUs (AMD EPYC).", "Together these used 12 vCPU-minutes.", "Of these, the runs added for a study of the band edges with spin–orbit coupling (methods run: r²SCAN+SOC) used 2.9 vCPU-minutes.", "A calculation may also rest on runs that weren't added for it."]}}